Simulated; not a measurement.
{"title": "Selective deposition: binding and first reactions of SiMe₃(NMe₂) [(dimethylamino)trimethylsilane] on Si₀.₅Ge₀.₅(100), with OH on each dimer's Si and H on its Ge, on alternate sides of the row", "notation": "A star marks what is bound to the surface. Me is methyl and NMe₂ is dimethylamido.", "series": [{"series": "Selective deposition: SiMe₃(NMe₂) [(dimethylamino)trimethylsilane] on each surface", "what_changes": "the surface"}, {"series": "Selective deposition: each inhibitor on Si₀.₅Ge₀.₅(100), with OH on each dimer's Si and H on its Ge, on alternate sides of the row", "what_changes": "the inhibitor"}], "method": {"slab": "The slab was cut from the bulk crystal, with 7 atomic layers and an H-capped back. The lowest 2 layers and their H are held. The best arrangements from annealing with the learned potential PET-MAD-S were at most 0.01 eV lower in DFT. For this record DFT relaxed all but the 32 held atoms of the slab's 84 (Ge₂₈Si₂₈H₂₄O₄), in a periodic cell of 11.07 by 11.07 Å at 90° (1.22 nm²) that is 32.5 Å high.", "dft": "Plane-wave PAW DFT, with a cutoff of 540 eV (around which the plane waves fade out), a 2×2 mesh of k-points shifted from Γ by 0.5 and 0.5 of a step, Gaussian smearing of 0.01 eV and a dipole correction. Each gas is one molecule in a box, at the same cutoff. Structures were converged on r²SCAN+rVV10's own forces, to 0.03 eV/Å unless a doubt says otherwise, by our optimiser, in which a learned potential only chooses the next point. Each energy is then a single point with a search for lower electronic states, magnetic ones included. The values in HSE06-D3(BJ), optB88-vdW, rev-vdW-DF2 and ωB97M-V are such single points on r²SCAN+rVV10's structures, and not those methods' own minima or saddles.", "search_for_poses": "Poses of the whole molecule were proposed by the learned potential PET-MAD-S 1.6.0 and another learned potential, from 240 starts and by brief heating. DFT relaxed 7 of the lowest. The bound state is the lowest that stayed whole, of those and of the reactions' own starts, and a lower one may exist.", "search_for_reactions": "The sorts of reaction were chosen by rule, from the molecule's groups and the face's sites. Each was searched with the potential PET-MAD (PET-MAD-S 1.6, learned from r²SCAN without spin), with D3(BJ) added, from many docked starts at a few sites of each kind and from the lowest poses, by climbing from half-made bonds and by driving them. A second search with a learned potential proposed further paths. DFT followed the likeliest paths of the likeliest sorts, going by their tops and by how firmly their products are held. A product is its own path's, and a lower one may lie at another site. A saddle has a negative curvature in DFT, and was followed down on both sides. No barrier was searched for between the gas, the bound state and a path's own start. A lower path, or another reaction altogether, may exist.", "warnings": "The optimiser's points go through the program's interface for dynamics, which can warn of a trajectory's energy whenever the search jumps to an unrelated structure. A real change of electronic state at a given structure shows against its single point, and is then listed as a doubt.", "states": "All of these are r²SCAN+rVV10's, unless a key names another method. An atom's number is its place in the cell, and a bonded neighbour is any atom within about 1.3 times the sum of the covalent radii, which at a saddle can be a mere contact. Energies count from the surface before the step, with any arriving gas far away. An imaginary wavenumber is from DFT's curvature along a direction that the optimiser's model gave, so its size is a lower limit. Bader's charges are left out where their basins were doubtful, and on a slab with covalent bonds between like atoms, where their signs can mislead. Löwdin's are on another scale, and are too positive by the electrons that their orbitals miss, as their mean shows. A slab's gap and edges are those of the whole thin slab at its k-points, surface states and underside included, so they aren't the material's own. Those points omit Γ, so they can overstate even the slab's gap, and serve only to compare states. Where a molecule has no bound empty level, its LUMO is a state of its box. The dipole is the whole cell's, and is positive where its positive end is on top. Lists of vibrations hold the other atoms still, and so can give a smaller imaginary one. Positions are those of the molecule and the atoms that hold it, with the vacuum along +z."}, "known_errors": ["This method's transition states missed our check against measurements: r²SCAN+rVV10 put 18 of 19, mostly of small molecules on silicon and metals, lower against the gas than experiments do, and was off by 0.38 eV on average (76% of their mean size, or 3.7 decades in a rate at 250 °C), and rev-vdW-DF2 by 0.30 eV (59%). A second check judged r²SCAN+rVV10's mean errors by pass marks that we fixed beforehand. Its measurements are mostly of small molecules, and its desorptions mostly of weakly bound ones, near 200 K. The 55 free-energy barriers to desorption from metals were 22% off, mostly too high, which passes, but is no better than guessing one value for all (rev-vdW-DF2 was 30% off, mostly too low, and misses). Without Au and Ag r²SCAN+rVV10's error is 32%, which would miss. The 31 on bare oxides and graphite were 18% off, which passes (rev-vdW-DF2 was 29% off, and misses). The 20 prefactors of desorption were 1.5 decades off, mostly too high, which only just passes, but is no better than guessing one value for all. The 16 free-energy barriers to a first reaction on metals were 26% off, mostly too low, which misses (rev-vdW-DF2 was 26% off, mostly too low, and misses). The 14 free-energy barriers to a layer's decomposition on metals were 51% off, mostly too high, which misses, and is no better than guessing one value for all (rev-vdW-DF2 was 50% off, and misses). The worst was four times too high, in a perfect layer that left its fragments no free site, and 3 more layers gave no value. The 10 chances that a precursor reacts at a collision were 4.2 decades off, too high in 8, which misses, and is no better than guessing one value for all (rev-vdW-DF2 was 4.0 decades off, too high in 8, and misses). About half of those references are our estimates from the dose that saturates a face, whereas the calculation is for its best site. The 12 chances that H₂ or CH₄ reacts at a collision with a metal were 1.6 decades off, too high in 12, which passes (rev-vdW-DF2 was 1.0 decades off, too high in 10, and passes). The 43 full layers' densities were 27% off, which misses. On metals the outcome was right for 42 of 43 molecules that react on heating, and 18 of 27 that leave whole, which misses. Another 5 of its slowest cases hadn't ended. No rate was checked for a precursor of Mo, Ru or Hf, on a native oxide, or for any precursor on a layer.", "In r²SCAN+rVV10, 39 bound states moved by 0.02 eV on average (1% of the binding), and by 0.2 eV at most. The tops of 34 fastest reactions moved by 0.11 eV (11% of the barrier): four were lower by 0.1 to 0.5 eV, and three were higher, the worst by 0.8 and 1.2 eV. Once a slower reaction's top fell by 0.5 eV, which made it the fastest. Both searches share their potentials and their rules for sites, so they can miss the same path.", "Outside the rates, energies are electronic ones, extrapolated to no smearing, with no zero-point, thermal or entropy terms and no spin–orbit coupling. They hold for this slab and coverage, and the slab's size wasn't varied for this case.", "The face is one ideal slab, without steps, defects or impurities other than any that its description names, and it carries one such molecule in each cell.", "These are calculated steps on ideal slabs, and no forecast of whether or where a film grows, even where the methods agree. A rule that we built on such steps called 22 of 50 published cases of selective deposition rightly (44%), where always saying “no selectivity” gets 25."], "doubts": ["The alloy is one random arrangement, with each layer half Ge and every dimer Si–Ge, whereas Ge gathers at a real face."], "binding": {"value": {"quantity": "adsorption energy, which is negative where it binds. With its sign turned it's the barrier to desorption, if none lies in the way of adsorption", "eV": {"r²SCAN+rVV10": -0.86, "HSE06-D3(BJ)": -0.9, "optB88-vdW": -0.99, "rev-vdW-DF2": -0.83, "ωB97M-V": -0.83}, "agreement": "The slab's 5 methods with dispersion agree on the sign, and span 0.16 eV, or 19% of r²SCAN+rVV10's value."}, "relaxed_poses_above_the_lowest_in_r²SCAN+rVV10_eV": "0.00, 0.00, 0.02, 0.03, 0.04, 0.31, 0.31. These are the relaxations' own energies, before any search for a lower magnetic state.", "held_by": "1 hydrogen bond between its N and the face's H", "shortest_distances_Å": {"its N to the face's H": 1.64}, "states": {"the surface alone": {"bonded_neighbours_Å": {"H80": "O79 0.96"}, "loewdin_charges_e": {"H80": 0.43, "mean of all atoms": 0.04}, "gap_eV": {"r²SCAN+rVV10": 1.48, "HSE06-D3(BJ)": 1.89}, "band_edges_from_the_vacuum_eV": {"r²SCAN+rVV10": {"highest_filled": -4.72, "lowest_empty": -3.24}, "HSE06-D3(BJ)": {"highest_filled": -4.98, "lowest_empty": -3.09}}, "dipole_e_Å": 0.23}, "the free molecule": {"bonded_neighbours_Å": {"Si85": "N99 1.73, C86 1.87, C90 1.87, C94 1.88", "N99": "C98 1.45, C100 1.45, Si85 1.73"}, "loewdin_charges_e": {"Si85": 1.33, "N99": -0.48, "mean of all atoms": 0.03}, "homo_lumo_gap_eV": {"r²SCAN+rVV10": 4.76, "HSE06-D3(BJ)": 5.12}}, "the bound molecule": {"bonded_neighbours_Å": {"H80": "O79 1.02", "Si85": "N99 1.77, C86 1.86, C90 1.87, C94 1.87", "N99": "C100 1.46, C98 1.46, Si85 1.77"}, "loewdin_charges_e": {"H80": 0.36, "Si85": 1.32, "N99": -0.44, "mean of all atoms": 0.03}, "gap_eV": {"r²SCAN+rVV10": 1.47, "HSE06-D3(BJ)": 1.89}, "dipole_e_Å": 0.58}}, "vibrations": {"method": "r²SCAN+rVV10, harmonic, with imaginary wavenumbers written as negative", "moving_atoms": "C5H16NSi", "zero_point_energy_less_the_reactants_eV": 0.04, "wavenumbers_per_cm": [3111, 3105, 3105, 3098, 3098, 3096, 3095, 3088, 3042, 3036, 3017, 3016, 3004, 2966, 2961, 2609, 1513, 1495, 1488, 1474, 1467, 1459, 1455, 1451, 1447, 1443, 1442, 1430, 1279, 1274, 1267, 1266, 1206, 1171, 1150, 1110, 1069, 987, 954, 869, 864, 854, 775, 758, 699, 692, 679, 663, 581, 397, 354, 328, 251, 244, 223, 209, 201, 188, 176, 164, 144, 135, 96, 80, 59, 56, 43, 31, 18]}, "positions_Å": "O79 -0.22 5.40 16.65; H80 -0.10 6.00 17.46; Si85 1.44 5.79 19.54; C86 0.90 4.01 19.58; H87 0.45 3.73 18.63; H88 1.77 3.36 19.75; H89 0.19 3.80 20.38; C90 2.86 5.98 18.33; H91 3.66 5.29 18.61; H92 3.28 6.99 18.34; H93 2.53 5.74 17.32; C94 1.95 6.38 21.23; H95 2.27 7.43 21.21; H96 2.79 5.80 21.62; H97 1.13 6.29 21.95; C98 -1.23 6.49 19.52; N99 0.08 6.73 18.92; C100 0.31 8.16 18.71; H101 -1.43 5.43 19.58; H102 -2.00 6.94 18.90; H103 -1.31 6.93 20.53; H104 1.28 8.34 18.25; H105 0.26 8.73 19.65; H106 -0.46 8.57 18.04"}, "reactions": [{"sort": "exchange of its NMe₂ with the face's O–H", "equation": "O–H* + SiMe₃(NMe₂) → O–SiMe₃* + HNMe₂", "reacting_bonds": {"where_the_path's_search_began": "at an OH bonded to one Si, with that group's own hydrogen", "bonds_to_form": ["H80–N99", "Si85–O79"], "bonds_to_break": ["O79–H80"], "bonds_free_to_break_or_stay": ["Si85–N99"]}, "outcome": "One saddle was found on the path.", "values": [{"quantity": "barrier, from the bound molecule to the highest saddle", "eV": {"r²SCAN+rVV10": 0.49, "HSE06-D3(BJ)": 0.53, "optB88-vdW": 0.46, "rev-vdW-DF2": 0.48, "ωB97M-V": 0.46}, "agreement": "The slab's 5 methods with dispersion span 0.07 eV, or 14% of r²SCAN+rVV10's value."}, {"quantity": "energy of the highest saddle, from the reactants apart", "eV": {"r²SCAN+rVV10": -0.38, "HSE06-D3(BJ)": -0.37, "optB88-vdW": -0.53, "rev-vdW-DF2": -0.35, "ωB97M-V": -0.37}, "agreement": "The slab's 5 methods with dispersion agree on the sign, and span 0.18 eV, or 47% of r²SCAN+rVV10's value."}, {"quantity": "reaction energy with all the products on the surface, from the reactants apart", "eV": {"r²SCAN+rVV10": -1.34, "HSE06-D3(BJ)": -1.45, "optB88-vdW": -1.45, "rev-vdW-DF2": -1.25, "ωB97M-V": -1.38}, "agreement": "The slab's 5 methods with dispersion agree on the sign, and span 0.20 eV, or 15% of r²SCAN+rVV10's value."}, {"quantity": "reaction energy with the by-product in the gas, from the reactants apart", "eV": {"r²SCAN+rVV10": -1.01, "HSE06-D3(BJ)": -1.1, "optB88-vdW": -1.05, "rev-vdW-DF2": -0.94, "ωB97M-V": -1.04}, "agreement": "The slab's 5 methods with dispersion agree on the sign, and span 0.16 eV, or 16% of r²SCAN+rVV10's value."}, {"quantity": "desorption energy of the by-product, which includes the surface's relaxation afterwards, with no barrier searched for", "eV": {"r²SCAN+rVV10": 0.32, "HSE06-D3(BJ)": 0.35, "optB88-vdW": 0.4, "rev-vdW-DF2": 0.3, "ωB97M-V": 0.34}, "agreement": "The slab's 5 methods with dispersion agree on the sign, and span 0.10 eV, or 31% of r²SCAN+rVV10's value."}], "notes": ["Where two minima follow each other on the path, the saddle between them wasn't located. They can differ in conformation or in bonding."], "states": [{"state": "the path's start", "is": "a minimum", "energy_eV": -0.83, "lengths_Å": {"H80–N99": 1.6, "Si85–O79": 3.3, "O79–H80": 1.02, "Si85–N99": 1.77}, "bonded_neighbours_Å": {"O79": "H80 1.02, Si53 1.62", "H80": "O79 1.02", "Si85": "N99 1.77, C94 1.86, C86 1.87, C90 1.87", "N99": "C98 1.46, C100 1.47, Si85 1.77"}, "loewdin_charges_e": {"O79": -0.77, "H80": 0.36, "Si85": 1.32, "N99": -0.44, "mean of all atoms": 0.03}, "gap_eV": {"r²SCAN+rVV10": 1.48, "HSE06-D3(BJ)": 1.89}, "dipole_e_Å": 0.57}, {"state": "the saddle", "is": "a saddle", "energy_eV": -0.38, "lengths_Å": {"H80–N99": 1.04, "Si85–O79": 2.31, "O79–H80": 1.69, "Si85–N99": 1.9}, "angles_deg": {"O79–H80–N99": 124, "Si85–N99–H80": 96, "H80–O79–Si85": 67, "N99–Si85–O79": 70}, "imaginary_wavenumber_per_cm": 97, "bonded_neighbours_Å": {"O79": "Si53 1.58", "H80": "N99 1.04", "Si85": "C94 1.86, C86 1.87, C90 1.90, N99 1.90", "N99": "H80 1.04, C98 1.47, C100 1.48, Si85 1.90"}, "loewdin_charges_e": {"O79": -0.87, "H80": 0.35, "Si85": 1.32, "N99": -0.3, "mean of all atoms": 0.03}, "gap_eV": {"r²SCAN+rVV10": 1.44, "HSE06-D3(BJ)": 1.84}, "dipole_e_Å": 0.78}, {"state": "intermediate 1", "is": "a minimum", "energy_eV": -0.57, "lengths_Å": {"H80–N99": 1.02, "Si85–O79": 1.79, "O79–H80": 2.06, "Si85–N99": 2.06}}, {"state": "the path's end", "is": "a minimum", "energy_eV": -1.34, "lengths_Å": {"H80–N99": 1.01, "Si85–O79": 1.65, "O79–H80": 4.09, "Si85–N99": 4.78}, "bonded_neighbours_Å": {"O79": "Si53 1.63, Si85 1.65", "H80": "N99 1.01", "Si85": "O79 1.65, C90 1.85, C94 1.86, C86 1.87", "N99": "H80 1.01, C98 1.45, C100 1.45"}, "loewdin_charges_e": {"O79": -0.8, "H80": 0.29, "Si85": 1.43, "N99": -0.4, "mean of all atoms": 0.03}, "gap_eV": {"r²SCAN+rVV10": 1.48, "HSE06-D3(BJ)": 1.89}, "dipole_e_Å": 0.21}, {"state": "the surface after the step", "is": "a minimum", "lengths_Å": {"Si85–O79": 1.65}, "bonded_neighbours_Å": {"O79": "Si53 1.63, Si85 1.65", "Si85": "O79 1.65, C90 1.86, C94 1.86, C86 1.87"}, "loewdin_charges_e": {"O79": -0.8, "Si85": 1.44, "mean of all atoms": 0.03}, "gap_eV": {"r²SCAN+rVV10": 1.48, "HSE06-D3(BJ)": 1.89}, "band_edges_from_the_vacuum_eV": {"r²SCAN+rVV10": {"highest_filled": -4.57, "lowest_empty": -3.09}, "HSE06-D3(BJ)": {"highest_filled": -4.82, "lowest_empty": -2.93}}, "dipole_e_Å": 0.33}, {"state": "the leaving gas", "is": "a molecule of C₂H₇N", "lengths_Å": {"H80–N99": 1.01}, "bonded_neighbours_Å": {"H80": "N99 1.01", "N99": "H80 1.01, C98 1.45, C100 1.45"}, "loewdin_charges_e": {"H80": 0.31, "N99": -0.41, "mean of all atoms": 0.04}, "homo_lumo_gap_eV": {"r²SCAN+rVV10": 5.15, "HSE06-D3(BJ)": 5.6}}], "vibrations_at_its_top": {"method": "r²SCAN+rVV10, harmonic, with imaginary wavenumbers written as negative", "moving_atoms": "C5H16NOSi", "zero_point_energy_less_the_reactants_eV": 0.12, "wavenumbers_per_cm": [3141, 3138, 3131, 3130, 3122, 3109, 3105, 3089, 3080, 3077, 3065, 3039, 3031, 3019, 3005, 3002, 1505, 1502, 1498, 1482, 1466, 1463, 1458, 1452, 1448, 1444, 1441, 1435, 1422, 1276, 1269, 1261, 1255, 1232, 1138, 1101, 1050, 1036, 925, 878, 869, 844, 822, 800, 736, 711, 707, 663, 632, 544, 443, 329, 309, 300, 275, 270, 249, 222, 220, 214, 190, 175, 159, 133, 102, 89, 87, 65, 49, 28, 26, -106]}, "positions_Å": {"the saddle": "Si53 10.54 6.03 15.23; O79 10.92 5.67 16.72; H80 12.12 6.43 17.62; Si85 11.17 4.80 18.85; C86 11.30 3.15 17.98; H87 12.22 2.63 18.26; H88 10.46 2.54 18.33; H89 11.24 3.23 16.89; C90 11.70 4.34 20.61; H91 11.07 3.52 20.96; H92 11.58 5.16 21.33; H93 12.74 3.99 20.68; C94 9.51 5.62 19.06; H95 9.11 5.46 20.06; H96 8.82 5.22 18.32; H97 9.58 6.69 18.88; C98 12.82 7.05 19.50; N99 12.57 6.03 18.47; C100 13.82 5.38 18.01; H101 11.88 7.50 19.82; H102 13.47 7.83 19.08; H103 13.31 6.60 20.36; H104 13.59 4.75 17.15; H105 14.23 4.77 18.81; H106 14.54 6.13 17.72", "the surface after the step": "Si53 10.56 6.05 15.16; O79 11.01 5.68 16.67; Si85 10.72 4.98 18.14; C86 10.98 3.14 17.94; H87 12.04 2.94 17.76; H88 10.68 2.59 18.84; H89 10.41 2.76 17.10; C90 11.94 5.70 19.33; H91 11.84 5.25 20.32; H92 11.79 6.78 19.44; H93 12.96 5.53 18.98; C94 8.96 5.36 18.64; H95 8.72 4.91 19.60; H96 8.24 4.99 17.91; H97 8.82 6.44 18.74"}}, {"sort": "exchange of its NMe₂ with the face's Ge–H", "equation": "Ge–H* + SiMe₃(NMe₂) → Ge–SiMe₃* + HNMe₂", "reacting_bonds": {"where_the_path's_search_began": "at a GeH bonded to three Si, with that group's own hydrogen", "bonds_to_form": ["H75–N99", "Si85–Ge50"], "bonds_to_break": ["Ge50–H75"], "bonds_free_to_break_or_stay": ["Si85–N99"]}, "outcome": "Two saddles were found on the path.", "values": [{"quantity": "barrier, from the bound molecule to the highest saddle", "eV": {"r²SCAN+rVV10": 1.19, "HSE06-D3(BJ)": 1.13, "optB88-vdW": 1.19, "rev-vdW-DF2": 1.16, "ωB97M-V": 1.2}, "agreement": "The slab's 5 methods with dispersion span 0.07 eV, or 6% of r²SCAN+rVV10's value."}, {"quantity": "energy of the highest saddle, from the reactants apart", "eV": {"r²SCAN+rVV10": 0.32, "HSE06-D3(BJ)": 0.23, "optB88-vdW": 0.2, "rev-vdW-DF2": 0.33, "ωB97M-V": 0.37}, "agreement": "The slab's 5 methods with dispersion agree on the sign, and span 0.17 eV, or 53% of r²SCAN+rVV10's value."}, {"quantity": "reaction energy with all the products on the surface, from the reactants apart", "eV": {"r²SCAN+rVV10": -0.81, "HSE06-D3(BJ)": -1.01, "optB88-vdW": -0.95, "rev-vdW-DF2": -0.8, "ωB97M-V": -0.74}, "agreement": "The slab's 5 methods with dispersion agree on the sign, and span 0.27 eV, or 33% of r²SCAN+rVV10's value."}, {"quantity": "reaction energy with the by-product in the gas, from the reactants apart", "eV": {"r²SCAN+rVV10": -0.05, "HSE06-D3(BJ)": -0.24, "optB88-vdW": -0.1, "rev-vdW-DF2": -0.04, "ωB97M-V": -0.04}, "agreement": "The slab's 5 methods with dispersion agree on the sign, and span 0.20 eV, about a value near zero."}, {"quantity": "desorption energy of the by-product, which includes the surface's relaxation afterwards, with no barrier searched for", "eV": {"r²SCAN+rVV10": 0.77, "HSE06-D3(BJ)": 0.77, "optB88-vdW": 0.85, "rev-vdW-DF2": 0.76, "ωB97M-V": 0.7}, "agreement": "The slab's 5 methods with dispersion agree on the sign, and span 0.15 eV, or 19% of r²SCAN+rVV10's value."}], "notes": ["Where two minima follow each other on the path, the saddle between them wasn't located. They can differ in conformation or in bonding."], "states": [{"state": "saddle 2", "is": "a saddle", "energy_eV": 0.32, "lengths_Å": {"H75–N99": 1.02, "Si85–Ge50": 2.72, "Ge50–H75": 2.56, "Si85–N99": 2.12}, "angles_deg": {"Ge50–H75–N99": 115, "Si85–N99–H75": 105, "H75–Ge50–Si85": 58, "N99–Si85–Ge50": 80}, "imaginary_wavenumber_per_cm": 56, "bonded_neighbours_Å": {"Ge50": "Si47 2.43, Si42 2.46, Si53 2.48, Si85 2.72", "H75": "N99 1.02", "Si85": "C90 1.88, C86 1.91, C94 1.91, N99 2.12, Ge50 2.72", "N99": "H75 1.02, C100 1.48, C98 1.48, Si85 2.12"}, "loewdin_charges_e": {"Ge50": -0.27, "H75": 0.32, "Si85": 1.07, "N99": -0.29, "mean of all atoms": 0.03}, "gap_eV": {"r²SCAN+rVV10": 1.47, "HSE06-D3(BJ)": 1.88}, "dipole_e_Å": 0.73}, {"state": "the path's end", "is": "a minimum", "energy_eV": -0.81, "lengths_Å": {"H75–N99": 1.01, "Si85–Ge50": 2.41, "Ge50–H75": 5.27, "Si85–N99": 4.98}, "bonded_neighbours_Å": {"Ge50": "Si85 2.41, Si47 2.41, Si42 2.42, Si53 2.46", "H75": "N99 1.01", "Si85": "C94 1.87, C86 1.87, C90 1.88, Ge50 2.41", "N99": "H75 1.01, C98 1.46, C100 1.46"}, "loewdin_charges_e": {"Ge50": -0.17, "H75": 0.32, "Si85": 0.99, "N99": -0.34, "mean of all atoms": 0.03}, "gap_eV": {"r²SCAN+rVV10": 1.49, "HSE06-D3(BJ)": 1.9}, "dipole_e_Å": 0.65}, {"state": "the surface after the step", "is": "a minimum", "lengths_Å": {"Si85–Ge50": 2.41}, "bonded_neighbours_Å": {"Ge50": "Si85 2.41, Si47 2.41, Si42 2.42, Si53 2.46", "Si85": "C94 1.87, C86 1.87, C90 1.88, Ge50 2.41"}, "loewdin_charges_e": {"Ge50": -0.17, "Si85": 1.0, "mean of all atoms": 0.03}, "gap_eV": {"r²SCAN+rVV10": 1.49, "HSE06-D3(BJ)": 1.9}, "band_edges_from_the_vacuum_eV": {"r²SCAN+rVV10": {"highest_filled": -4.57, "lowest_empty": -3.08}, "HSE06-D3(BJ)": {"highest_filled": -4.83, "lowest_empty": -2.94}}, "dipole_e_Å": 0.32}]}], "other_sorts_that_were_searched": [{"sort": "a swap of its NMe₂ for the hydrogen of the face's Ge–H", "equation": "Ge–H* + SiMe₃(NMe₂) → Ge–NMe₂* + SiHMe₃", "outcome": "The potential ranked it behind those above, so DFT didn't follow it."}, {"sort": "scission of its Si–NMe₂ bond", "equation": "SiMe₃(NMe₂) → SiMe₃* + NMe₂*", "outcome": "The potential ranked it behind those above, so DFT didn't follow it."}], "rates": {"about": "Rates are by transition-state theory, from each named method's energies on r²SCAN+rVV10's structures, with a value for each temperature. The spread is the range of the methods' logarithms. rev-vdW-DF2 and optB88-vdW are close kin, so their agreement shows little. Gases are ideal, with their translation, rigid rotation, symmetry number and spin. Calculated vibrations are r²SCAN+rVV10's harmonic ones, of the whole molecule and of the surface's light atoms that it engages. A small imaginary one counts as real, and any under 50 cm⁻¹ is raised to that. Estimated vibrations come from a rule of ours, which turns a gas's rigid motions into soft vibrations and is fitted to calculated ones, so their prefactors are only typical ones. On 919 calculated states, most of them outside that fit, it misses the free energy's thermal part by 12% on average (about 13-fold in a rate at 280 °C), and by far more with bulky ligands, so it's shifted to match a like calculated state where there is one. Every site is taken to cover 0.2 nm², to match the calculated one, to ignore its neighbours and to trap each molecule that strikes it while it's empty. Desorption follows from that by detailed balance. “At once” marks a constant over kT/h, about 10¹³ s⁻¹, where this theory fails and no spread is given. A reaction's rate is how fast an unreacted site is converted for good, if that were its only reaction. A product can fall back until its by-product leaves, or until a further step uses it up, which is assumed to take a second. Only the time that a site spends unreacted is counted, so a rate can exceed that step's. The rate includes the wait for a molecule, so it can't exceed the collisions, and methods that all reach that limit may still differ on the barrier. Tunnelling, other conformers and a weakly bound molecule's free gliding are left out, so the spread isn't the whole error. These are single steps on an ideal face, and not rates of growth.", "celsius": [150, 250, 350, 450], "gas_pressure_Pa": 10, "log10_collisions_with_a_site_per_second": [4.4, 4.3, 4.3, 4.3], "the_whole_molecule": {"vibrations": "calculated", "entropy_of_adsorption_J_per_mol_K_at_250_C_and_1_bar": -189, "desorption": {"log10_prefactor_per_second_at_250_C": 18.0, "arrhenius_activation_energy_eV_at_250_C": {"r²SCAN+rVV10": 0.77, "rev-vdW-DF2": 0.74, "optB88-vdW": 0.89, "HSE06-D3(BJ)": 0.81, "ωB97M-V": 0.73}, "log10_rate_constant_per_second": {"r²SCAN+rVV10": [8.9, 10.6, 11.8, 12.6], "rev-vdW-DF2": [9.2, 10.9, 12.0, 12.8], "optB88-vdW": [7.3, 9.4, 10.8, 11.7], "HSE06-D3(BJ)": [8.4, 10.2, 11.5, 12.4], "ωB97M-V": [9.3, 11.0, 12.1, 12.9], "spread": [2.0, 1.6, 1.3, 1.2]}}, "log10_share_of_sites_taken_if_it_did_not_react": {"r²SCAN+rVV10": [-4.5, -6.3, -7.5, -8.4], "rev-vdW-DF2": [-4.8, -6.6, -7.7, -8.6], "optB88-vdW": [-3.0, -5.1, -6.5, -7.5], "HSE06-D3(BJ)": [-4.0, -5.9, -7.2, -8.1], "ωB97M-V": [-4.9, -6.6, -7.8, -8.6], "spread": [1.9, 1.5, 1.3, 1.1]}}, "reactions": [{"equation": "O–H* + SiMe₃(NMe₂) → O–SiMe₃* + HNMe₂", "vibrations": "calculated", "over_its_transition_state_from_the_bound_molecule": {"log10_prefactor_per_second_at_250_C": 11.7, "arrhenius_activation_energy_eV_at_250_C": {"r²SCAN+rVV10": 0.55, "rev-vdW-DF2": 0.55, "optB88-vdW": 0.53, "HSE06-D3(BJ)": 0.59, "ωB97M-V": 0.52}, "log10_rate_constant_per_second": {"r²SCAN+rVV10": [5.1, 6.3, 7.2, 7.8], "rev-vdW-DF2": [5.1, 6.4, 7.2, 7.8], "optB88-vdW": [5.4, 6.6, 7.4, 8.0], "HSE06-D3(BJ)": [4.6, 6.0, 6.9, 7.5], "ωB97M-V": [5.5, 6.6, 7.4, 8.0], "spread": [0.9, 0.6, 0.5, 0.5]}}, "log10_reverse_rate_constant_per_second": {"r²SCAN+rVV10": [-1.1, 1.2, 2.7, 3.8], "rev-vdW-DF2": [-0.3, 1.8, 3.2, 4.3], "optB88-vdW": [-0.6, 1.5, 3.0, 4.1], "HSE06-D3(BJ)": [-2.4, 0.1, 1.8, 3.0], "ωB97M-V": [-1.7, 0.7, 2.3, 3.4], "spread": [2.1, 1.7, 1.4, 1.3]}, "desorption_of_its_by_product": {"log10_rate_constant_per_second": {"r²SCAN+rVV10": ["at once", "at once", "at once", "at once"], "rev-vdW-DF2": ["at once", "at once", "at once", "at once"], "optB88-vdW": [12.2, 12.9, "at once", "at once"], "HSE06-D3(BJ)": [12.8, "at once", "at once", "at once"], "ωB97M-V": [12.9, "at once", "at once", "at once"]}}, "log10_chance_that_a_colliding_molecule_reacts_before_it_leaves": {"r²SCAN+rVV10": [-3.8, -4.3, -4.6, -4.8], "rev-vdW-DF2": [-4.0, -4.5, -4.8, -5.0], "optB88-vdW": [-1.9, -2.8, -3.4, -3.7], "HSE06-D3(BJ)": [-3.8, -4.3, -4.6, -4.8], "ωB97M-V": [-3.8, -4.3, -4.6, -4.8], "spread": [2.1, 1.7, 1.4, 1.3]}, "log10_rate_per_site_per_second_if_it_were_the_only_reaction": {"r²SCAN+rVV10": [0.6, 0.1, -0.3, -0.6], "rev-vdW-DF2": [0.3, -0.2, -0.5, -0.7], "optB88-vdW": [2.4, 1.5, 0.9, 0.5], "HSE06-D3(BJ)": [0.6, 0.0, -0.3, -0.6], "ωB97M-V": [0.6, 0.0, -0.3, -0.6], "spread": [2.1, 1.7, 1.4, 1.2]}}, {"equation": "Ge–H* + SiMe₃(NMe₂) → Ge–SiMe₃* + HNMe₂", "vibrations": "calculated and estimated", "over_its_transition_state_from_the_bound_molecule": {"log10_prefactor_per_second_at_250_C": 11.7, "log10_rate_constant_per_second": {"r²SCAN+rVV10": [-3.2, -0.4, 1.5, 2.9], "rev-vdW-DF2": [-3.0, -0.2, 1.7, 3.1], "optB88-vdW": [-3.3, -0.4, 1.5, 2.9], "HSE06-D3(BJ)": [-2.6, 0.1, 2.0, 3.3], "ωB97M-V": [-3.4, -0.5, 1.5, 2.9], "spread": [0.8, 0.6, 0.5, 0.4]}}, "log10_rate_per_site_per_second_if_it_were_the_only_reaction": {"r²SCAN+rVV10": [-7.7, -6.7, -6.0, -5.4], "rev-vdW-DF2": [-7.8, -6.7, -6.0, -5.5], "optB88-vdW": [-6.3, -5.5, -5.0, -4.6], "HSE06-D3(BJ)": [-6.6, -5.8, -5.2, -4.8], "ωB97M-V": [-8.3, -7.1, -6.3, -5.7], "spread": [2.0, 1.6, 1.3, 1.1]}}]}, "run_times": ["placing of the adsorbate's starts, by geometry alone: 4 s on 4 vCPUs (AMD EPYC).", "relaxations with a learned potential, and not DFT, 2 runs (106 atoms): 4 to 46 s each on one shared H100.", "anneals by molecular dynamics, and relaxations with a learned potential, and not DFT, 3 runs (96 to 106 atoms): 51 to 81 s each on one shared H100.", "search for poses with the learned potential PET-MAD-S 1.6.0 and D3 (106 atoms): 1,645 s on 16 vCPUs (AMD EPYC).", "r²SCAN+rVV10 relaxation, with the learned potential PET-MAD choosing the steps, 16 runs (84 to 106 atoms): 70 to 238 s each on 16 vCPUs (AMD EPYC, Intel Xeon).", "r²SCAN+rVV10 single point, with a search for lower electronic states, 21 runs (84 to 106 atoms): 114 to 569 s each on 16 vCPUs (AMD EPYC, Intel Xeon).", "r²SCAN+rVV10 relaxation of a molecule in the DFT code, with the learned potential PET-MAD choosing the steps, 3 runs (10 to 22 atoms): 37 to 99 s each on 8 vCPUs (AMD EPYC, Intel Xeon).", "r²SCAN+rVV10 single point of a molecule in the DFT code, with a search for lower electronic states, 3 runs (10 to 22 atoms): 38 to 96 s each on 8 vCPUs (AMD EPYC, Intel Xeon).", "search for the step's paths with the learned potential PET-MAD and D3(BJ), 4 runs (106 atoms): 2,671 to 5,601 s each on 16 vCPUs (AMD EPYC).", "first guesses at the step's saddles with the learned potential PET-MAD and D3(BJ), 4 runs (106 atoms): 327 to 465 s each on 16 vCPUs (AMD EPYC).", "searches for saddles and their ends with a learned potential, and not DFT, 10 runs (106 atoms): 22 to 635 s each on one shared H100.", "turning groups about their bonds, with no energies, 2 runs: 3 to 5 s each on 4 vCPUs (AMD EPYC, Intel Xeon).", "checks of the proposed structures with the learned potential PET-MAD and D3(BJ), 2 runs (106 atoms): 122 to 307 s each on 8 vCPUs (AMD EPYC, Intel Xeon).", "r²SCAN+rVV10 search for saddles and their ends in the DFT code, with the learned potential PET-MAD choosing the steps, 2 runs (106 atoms): 1,294 to 1,912 s each on 32 vCPUs (Intel Xeon).", "r²SCAN+rVV10 search for saddles and their ends in the DFT code, with the learned potential PET-MAD choosing the steps (106 atoms): 2,440 s on 16 vCPUs (Intel Xeon).", "rev-vdW-DF2 single point of a molecule in the DFT code, with a search for lower electronic states, 3 runs (10 to 22 atoms): 22 to 63 s each on 8 vCPUs (AMD EPYC, Intel Xeon).", "optB88-vdW single point of a molecule in the DFT code, with a search for lower electronic states, 3 runs (10 to 22 atoms): 22 to 67 s each on 8 vCPUs (AMD EPYC, Intel Xeon).", "HSE06-D3(BJ) single point of a molecule in the DFT code, with a search for lower electronic states (22 atoms): 11 s on one H200.", "ωB97M-V single point of a molecule in the DFT code, with a search for lower electronic states (22 atoms): 17 s on one H200.", "HSE06-D3(BJ) single point of a molecule in the DFT code, with a search for lower electronic states, 2 runs (10 atoms): 37 to 82 s each on 8 vCPUs (Intel Xeon).", "ωB97M-V single point of a molecule in the DFT code, with a search for lower electronic states, 2 runs (10 atoms): 83 to 229 s each on 8 vCPUs (Intel Xeon).", "rev-vdW-DF2 single point, with a search for lower electronic states, 2 runs (84 to 106 atoms): 119 to 152 s each on 16 vCPUs (AMD EPYC, Intel Xeon).", "optB88-vdW single point, with a search for lower electronic states, 2 runs (84 to 106 atoms): 64 to 92 s each on 16 vCPUs (AMD EPYC).", "HSE06-D3(BJ) single point, with a search for lower electronic states, 2 runs (84 to 106 atoms): 632 to 683 s each on 16 vCPUs (Intel Xeon).", "ωB97M-V single point, with a search for lower electronic states, 2 runs (84 to 106 atoms): 3,094 to 4,351 s each on 16 vCPUs (Intel Xeon).", "rev-vdW-DF2 single points on 4 structures in the DFT code, with a search for lower electronic states (106 atoms): 1,619 s on 16 vCPUs (Intel Xeon).", "optB88-vdW single points on 4 structures in the DFT code, with a search for lower electronic states (106 atoms): 448 s on 16 vCPUs (Intel Xeon).", "HSE06-D3(BJ) single points on 4 structures in the DFT code, with a search for lower electronic states (106 atoms): 6,750 s on 16 vCPUs (Intel Xeon).", "a run of the DFT code that needed more memory (106 atoms): 3,854 s on 16 vCPUs (AMD EPYC).", "ωB97M-V single points on 4 structures in the DFT code, with a search for lower electronic states (106 atoms): 4,746 s on 32 vCPUs (AMD EPYC).", "rev-vdW-DF2 single points on 5 structures in the DFT code, with a search for lower electronic states (106 atoms): 868 s on 16 vCPUs (Intel Xeon).", "optB88-vdW single points on 5 structures in the DFT code, with a search for lower electronic states (106 atoms): 1,363 s on 16 vCPUs (Intel Xeon).", "HSE06-D3(BJ) single points on 5 structures in the DFT code, with a search for lower electronic states (106 atoms): 3,302 s on 16 vCPUs (AMD EPYC).", "ωB97M-V single points on 5 structures in the DFT code, with a search for lower electronic states (106 atoms): 32,517 s on 16 vCPUs (Intel Xeon).", "r²SCAN+rVV10 force constants by finite differences in the DFT code, 9 runs (84 to 106 atoms): 369 to 5,018 s each on 16 vCPUs (AMD EPYC, Intel Xeon).", "r²SCAN+rVV10 force constants by finite differences in the DFT code, 2 runs (10 to 22 atoms): 243 to 930 s each on 8 vCPUs (AMD EPYC)."]}